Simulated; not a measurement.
{"formula": "LaRu4P12", "space_group": "Im-3", "property": "a first look at the mean thermal expansion and, from orthorhombic up, each axis's", "method": {"name": "quasi-harmonic phonons in a learned potential, starting from the crystal as relaxed in r²SCAN", "program": "the learned potential PET-OMat", "settings": {"potential": "PET-OMat"}, "run_in": "PET-OMat", "by_quantity": ["bulk modulus: PET-OMat, Reuss's bound at 300 K, on a structure that the potential relaxed and DFT didn't", "Grüneisen parameter, linear thermal expansion: PET-OMat, quasi-harmonic to first order, on a structure that the potential relaxed and DFT didn't, at 300 K", "heat capacity: PET-OMat, quasi-harmonic to first order, at constant pressure, on a structure that the potential relaxed and DFT didn't, at 300 K", "mean linear thermal expansion: PET-OMat, quasi-harmonic to first order, on a structure that the potential relaxed and DFT didn't"], "in_general": "The potential, not DFT, relaxes the crystal, whose phonons are calculated with it pulled and pushed. Grüneisen's relation gives the expansion, at the volume of 0 K. A potential's phonons can change erratically with strain. Which axis expands most is often wrong. The potential gives the forces and stresses. Our own scripts relax the crystal and take its compliance and force constants by finite differences, phonopy interpolates those, and the scripts sum over the modes.", "caveats": ["This first-order formula was chosen here over the full quasi-harmonic one because it matched measured expansions better, and this crystal may have been among those compared."]}, "notes": ["Thermal expansion, quasi-harmonic to first order, in the learned potential PET-OMat, which learned PBE. The potential itself relaxed the crystal, to 15.66 Å³ per atom, and every value here is for that structure, which DFT didn't relax. The phonons are on a dense mesh, with the crystal pulled and pushed a little. It leaves out electrons, spins, defects, melting and other changes of phase, and any anharmonicity beyond the modes' shift with strain."], "values": {"mean_linear_thermal_expansion_at_300_K_by_a_learned_potential_in_10⁻⁶/K": 7.3, "mean_linear_thermal_expansion_from_300_to_1000_K_by_a_learned_potential_in_10⁻⁶/K": 8.2, "mean_Grüneisen_parameter_at_300_K_by_a_learned_potential": 1.5, "thermal_pressure_coefficient_at_300_K_by_a_learned_potential_in_MPa/K": 3.37, "Reuss_bulk_modulus_at_300_K_by_a_learned_potential_in_GPa": "150.0 (and 157.5 at 0 K without vibrations)", "heat_capacity_at_constant_pressure_at_300_K_by_a_learned_potential_in_J/(K·mol_of_atoms)": 21.6, "thermal_expansion_along_a_at_300_K_by_a_learned_potential_in_10⁻⁶/K": 7.3, "thermal_expansion_along_b_at_300_K_by_a_learned_potential_in_10⁻⁶/K": 7.3, "thermal_expansion_along_c_at_300_K_by_a_learned_potential_in_10⁻⁶/K": 7.3}, "structure": {"cell": {"a": 8.085}, "sites": [["La", "2a", 0, 0, 0], ["Ru", "8c", 0.25, 0.25, 0.25], ["P", "24g", 0, 0.1439, 0.3583]], "relaxed_in": "r²SCAN", "starting_structure": "a calculated one from the Materials Project"}, "notes_on_the_results": {"notes": ["At 300 K the mean linear coefficient is 7.3 × 10⁻⁶/K. The mean coefficient is 2.9 at 100 K, 6.1 at 200 K, 7.9 at 400 K, 8.1 at 500 K, 8.4 at 700 K, 8.5 at 1000 K and 8.6 at 1300 K, and averages 8.2 from 300 to 1000 K. The modes and the stiffness are kept as at 0 K, so a real crystal's coefficient usually rises further when hot.", "At 300 K the coefficient is the mean Grüneisen parameter, 1.50, times the heat capacity, 2.25 J/(K cm³), over three times the bulk modulus, 153.2 GPa by Reuss's bound, all at the volume that zero-point motion gives at 0 K. The first two multiply to the thermal pressure coefficient, by which the pressure rises at fixed volume: 3.37 MPa/K.", "The lowest third of the modes, at 158 cm⁻¹ on average and with 43% of their kinetic energy on Ru, have a Grüneisen parameter of 1.26, and add 2.3 × 10⁻⁶/K to the mean coefficient. For the middle third (290 cm⁻¹, 77% on P) those are 1.51 and 2.5, and for the highest (376 cm⁻¹, 96% on P) 1.76 and 2.6.", "Zero-point motion changes the static crystal's volume by +0.53%, and warming to 300 K by a further +0.38%. That takes the bulk modulus from the static crystal's 157.5 GPa to 150.0. The heat capacity at 300 K is 21.4 J/(K·mol of atoms) at constant volume, and 21.6 at constant pressure."]}, "run_times": {"this_calculation": ["The learned potential PET-OMat, relaxation (17 atoms): 14 s on 4 vCPUs (AMD EPYC).", "The learned potential PET-OMat, relaxation, and quasi-harmonic phonons in supercells (17-atom unit cell): 92 s on 4 vCPUs (AMD EPYC).", "Together these used 7.1 vCPU-minutes."]}}